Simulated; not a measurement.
{"formula": "ScSn", "space_group": "Cmcm", "property": "relaxed structure and formation energy", "method": {"name": "r²SCAN", "program": "dft", "known_error": "On alloys and other crystals with few anions or none in our tests, it missed measured formation enthalpies by 0.05 eV per atom and volumes by 1.5% on average. Its competing phases and elements may have used any of our builds. Put on one zero, their energies agreed within 0.13 meV per atom in nine of ten, but about one magnetic run in fifty ended in another state."}, "notes": ["A learned potential took the relaxation's first steps, and DFT finished it. No distortion of lower symmetry was looked for, except any that an order of spins or orbitals brings, so the crystal may be unstable against one.", "The values with spin–orbit coupling rest on a further run, with no atom moved. All the others leave it out.", "The hull is built from a list of measured and predicted phases of these elements, in the same method. Most of those were relaxed by a learned potential and then loosely by DFT, which in a few left the potential's cell as it was.", "In our tests the cohesive energies of 22 transition metals missed by 0.4 eV per atom on average, and a compound carries its elements' errors in proportion.", "The states at the Fermi level are averaged over about 0.1 eV.", "The formation energy is relative to hcp Sc (ferromagnetic in r²SCAN, unlike the real metal; the moments lower that metal by about 40 meV per Sc atom) and grey Sn.", "r²SCAN puts grey tin, the reference for Sn, about 0.1 eV per atom too far below white tin, the metal (against the real difference in Mehl et al., arXiv:2010.07168). So a metal's formation energy can be about 0.1 eV too high for each Sn atom, as our fit to measured intermetallics also finds, with a wide scatter. That changes its energy above the hull only where elemental Sn is a competing phase."], "values": {"formation_energy_eV_per_atom": -0.66, "energy_above_hull_meV_per_atom": 35, "cohesive_energy_eV_per_atom": 4.3, "band_gap_eV": 0.0, "states_at_fermi_level_per_eV_per_atom": 0.57, "unenhanced_sommerfeld_coefficient_mJ_per_K2_per_mol_of_atoms": 1.34, "density_g_per_cm3": 5.72, "volume_Å3_per_atom": 23.74, "magnetic_order": "none", "formation_energy_with_spin_orbit_eV_per_atom": -0.662, "band_gap_with_spin_orbit_eV": 0.0, "states_at_fermi_level_with_spin_orbit_per_eV_per_atom": 0.57, "dimensions_of_bonding": 3, "is_polar": false, "nearest_neighbours_Å": {"Sc–Sn": 2.93}, "neighbours": {"Sc": "7 Sn (1 at 2.93, 4 at 2.98 and 2 at 3.26 Å) and 2 Sc at 3.48 Å", "Sn": "7 Sc (1 at 2.93, 4 at 2.98 and 2 at 3.26 Å) and 2 Sn at 2.98 Å"}, "lowest_mixture_of_other_formulas": [{"formula": "Sc6Sn5", "space_group": "Ibam", "share_of_atoms": 0.786, "formation_energy_eV_per_atom": -0.729, "structure_is_from": "the Materials Project"}, {"formula": "ScSn2", "space_group": "I4_1/amd", "share_of_atoms": 0.214, "formation_energy_eV_per_atom": -0.473, "structure_is_from": "the Materials Project"}], "energy_above_that_mixture_meV_per_atom": 14}, "structure": {"cell": {"a": 4.251, "b": 10.821, "c": 4.129}, "sites": [["Sc", "4c", 0, 0.1292, 0.25], ["Sn", "4c", 0, 0.4004, 0.25]], "relaxed_in": "r²SCAN", "before_relaxation": {"source": "a calculated one from the Open Quantum Materials Database", "space_group": "Cmcm", "cell": {"a": 4.25, "b": 10.824, "c": 4.143}, "sites": [["Sc", "4c", 0, 0.1284, 0.25], ["Sn", "4c", 0, 0.3997, 0.25]]}}, "notes_on_the_results": {"notes": ["The crystal lies 35 meV per atom above another structure of this formula, one built by analogy with a form of ScPb, in space group I4_1/amd. That structure has a formation energy of −0.695 eV per atom and 22.7 Å³ per atom, and is listed with 4 atoms in its primitive cell. On its own mesh of k-points, that structure's gap is zero in r²SCAN.", "The relaxed crystal is itself among the listed phases, one built by analogy with a form of ScGe.", "No lower state came from starting with parallel or opposed spins."]}, "run_times": {"relaxation_and_ground_state": ["The learned potential PET-MAD, first guess at the structure, which DFT may not use (4 atoms): 18 s on 4 vCPUs (AMD EPYC).", "r²SCAN single point, 9 runs: from 6 s (4 atoms, 120 k-points, spin-polarised) to 23 s (8 atoms, 160 k-points, spin-polarised, light settings) on 4 vCPUs, summing to 1.9 min.", "r²SCAN single point, 2 runs (8 atoms, 256 k-points, spin-polarised, light settings): 7 to 9 s each on 16 vCPUs (Intel Xeon).", "r²SCAN relaxation (4 atoms, 420 k-points, 5 steps): 9 s on 4 vCPUs (AMD EPYC).", "r²SCAN relaxation (4 atoms, 2,160 k-points, 5 steps): 16 s on 16 vCPUs (Intel Xeon).", "r²SCAN single point with band energies (4 atoms, 480 k-points, bands at 347 k-points): 20 s on 4 vCPUs (Intel Xeon).", "r²SCAN single point with density of states (4 atoms, 1,890 k-points): 16 s on 16 vCPUs (Intel Xeon).", "r²SCAN+SOC single point with density of states (4 atoms, 1,890 k-points): 15 s on 16 vCPUs (AMD EPYC).", "Together these used 28 vCPU-minutes."]}}